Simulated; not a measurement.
{"formula": "Ag5As", "space_group": "Cm", "property": "plasma frequency and Fermi velocity", "method": {"name": "r²SCAN", "program": "The DFT code and BoltzTraP2 26.3.1", "known_error": "In our tests on 28 metals, its plasma frequencies missed the measured ones by 13% in the median and were mostly too high, most of all in the magnets Fe and FeSn, at 1.7 and 2.6 times the measured."}, "notes": ["BoltzTraP2 interpolated the bands from 614 irreducible k-points. The sums over the Fermi surface are at 300 K, without spin–orbit coupling. The plasma frequency is Drude's, unscreened. All electrons are taken to have one mean free path λ, which isn't calculated. Correlations that make electrons heavier are left out."], "structure": {"cell": {"a": 10.776, "b": 2.909, "c": 6.962, "beta": 104.37}, "sites": [["Ag", "2a", 0, 0, 0], ["Ag", "2a", 0.0515, 0, 0.6099], ["Ag", "2a", 0.3291, 0, 0.6672], ["Ag", "2a", 0.3915, 0, 0.2847], ["Ag", "2a", 0.6655, 0, 0.3348], ["As", "2a", 0.725, 0, 0.9547]], "relaxed_in": "r²SCAN", "starting_structure": "a calculated one from the Alexandria database"}, "values": {"plasma_frequency_eV": 5.68, "rms_fermi_velocity_1e5_m_per_s": 9.38, "resistivity_times_mean_free_path_1e-16_ohm_m2": 15.0, "lowest_plasma_frequency_eV": 4.68, "highest_plasma_frequency_eV": 6.14, "resistivity_times_mean_free_path_along_best_axis_1e-16_ohm_m2": 12.7, "resistivity_times_mean_free_path_along_worst_axis_1e-16_ohm_m2": 21.7}, "ground_state": {"method": "r²SCAN", "program": "dft", "energy_above_hull_meV_per_atom": 73, "magnetic_order": "none"}, "notes_on_the_results": {"notes": ["The plasma frequency is 6.14 eV along b, 6.10 at 17° from [101] and 4.68 at 8° from [10−1], with a root mean square of 5.68. On their own k-mesh, these sums have 0.25 states per eV and atom at the Fermi level.", "The resistivity times λ is 12.7 × 10⁻¹⁶ Ω m² along b, 13.4 at 17° from [101] and 21.7 at 8° from [10−1], with a harmonic mean of 15.0."]}, "run_times": {"this_property": ["r²SCAN single point with band energies, 3 runs (6 atoms, 480 k-points): from 19 s (bands at 209 k-points) to 30 s (bands at 614 k-points) on 16 vCPUs (Intel Xeon), summing to 73 s.", "BoltzTraP2, band interpolation and Boltzmann transport, 2 runs (6 atoms): 7 s (3 bands, 209 irreducible k-points) and 8 s (4 bands, 614 irreducible k-points) on 4 vCPUs (AMD EPYC).", "Together these used 20 vCPU-minutes."]}}